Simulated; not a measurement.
{"formula": "Rb4HgAs2", "space_group": "R-3m", "property": "band gap under pressure", "method": {"name": "r²SCAN+rVV10, from cells of slightly less and more volume with the shape and atoms relaxed, at 0 K", "program": "dft", "known_error": "In our tests of r²SCAN on nine mostly stiff crystals without moments, the gap's dE/d ln V was on average 1.0 eV from the measured one and its dE/dP 7 meV per GPa, though a soft crystal's error per GPa can be many times that."}, "notes": ["The slopes leave out spin–orbit coupling, which can change them.", "The remaining notes are on the crystal's structure and ground state.", "Without spin–orbit coupling, a narrow gap in r²SCAN+rVV10 of a compound of Sb, Te, Hg or Tl can be too wide as well as too narrow."], "values": {"gap_slope_with_pressure_meV_per_GPa": 110, "gap_slope_with_log_volume_eV": -1.73, "least_direct_gap_slope_with_log_volume_eV": -2.31, "hydrostatic_bulk_modulus_GPa": 15.7}, "structure": {"cell": {"a": 5.954, "c": 28.411}, "sites": [["Rb", "6c", 0, 0, 0.2074], ["Rb", "6c", 0, 0, 0.384], ["Hg", "3a", 0, 0, 0], ["As", "6c", 0, 0, 0.0874]], "relaxed_in": "r²SCAN+rVV10", "starting_structure": "a calculated one, made by putting other elements into a structure from the Materials Project or the Crystallography Open Database and relaxing it with the learned potential PET-OMat"}, "ground_state": {"method": "r²SCAN+rVV10", "program": "dft", "energy_above_hull_meV_per_atom": 0, "band_gap_eV": 0.88, "band_gap_with_spin_orbit_eV": 0.88, "magnetic_order": "none"}, "notes_on_the_results": {"notes": ["With 2% less and more volume (steps of 0.02 in ln V), and the shape and atoms relaxed, the pressure changes by +0.33 and −0.30 GPa, which is a bulk modulus of 15.7 GPa. Each 1% of volume changes a by 0.37% and c by 0.26%.", "The r²SCAN+rVV10 gap changes by +34 meV when squeezed and by −35 meV when stretched, so dE/d ln V is −1.73 eV and dE/dP is 110.2 meV per GPa.", "The least direct gap changes by +47 meV when squeezed and by −46 meV when stretched, so its dE/d ln V is −2.31 eV and its dE/dP is 147.2 meV per GPa."]}, "run_times": {"this_property": ["r²SCAN+rVV10 relaxation in a fixed cell, 5 runs (7 atoms, 196 k-points): from 4 s (1 step) to 18 s (4 steps) on 16 vCPUs, summing to 51 s.", "r²SCAN+rVV10 single point with band energies, 3 runs (7 atoms, 108 k-points, bands at 21 k-points): 16 to 17 s each on 4 vCPUs (Intel Xeon), summing to 50 s.", "Together these used 17 vCPU-minutes."]}}